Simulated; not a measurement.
{"conductor": "IrAl (CsCl type)", "boundary": "Σ19 (532)[-111] symmetric tilt boundary", "disorientation_deg": 46.8, "series": ["The resistance of grain boundaries in IrAl (CsCl type): symmetric tilt about [-111]", "The resistance of the Σ19 (532)[-111] symmetric tilt boundary in cubic conductors"], "method": "Landauer transmission at zero bias between two semi-infinite perfect crystals, from plane-wave PAW DFT in our DFT code, in r²SCAN, PBEsol, LAK (the meta-GGA of Lebeda, Aschebrock and Kümmel) and PBEsol+SOC (with spin–orbit coupling), all on one structure. The junction's potential comes from a slab of 222 atoms, with about 15 Å or more of each crystal, k-points that span 38 Å or more, a Gaussian smearing of 0.1 eV and no search for lower electronic states. The program then solved that slab again with Fermi–Dirac occupations at 300 K, on k-points that it chose for an error of 1% in the resistance (264 inequivalent ones in r²SCAN, where the table of runs counts the first run's). Each crystal's potential comes from a bulk run of its own. The plane waves fade out smoothly around 570 eV in r²SCAN, 330 eV in PBEsol, 570 eV in LAK and 330 eV in PBEsol+SOC. The conductance per area, G, is averaged over the electrons' energies at 300 K, with the atoms at rest, and is summed over 1,387 inequivalent k-points in r²SCAN, which the program refined. With G₁ and G₂ the perfect crystals' ballistic conductances, the specific resistance is 1/G − (1/G₁ + 1/G₂)/2, a formula that takes the arriving electrons' directions to be randomised. 1 fΩ m² is 10⁻¹⁵ Ω m².", "structure_found_by": "The clean boundary is flat, ordered and at 0 K. 499 trials on interatomic potentials, ranked by the learned potential PET-MAD, proposed its forms, at the crystal's own composition. r²SCAN relaxed the best in a periodic bicrystal, whose boundaries are about 12 Å apart, and this is the lowest that ended soundly, or the simplest that ties with it. It was then set between two perfect crystals at r²SCAN's lattice, which were held at the offset of that bicrystal's grains, and r²SCAN relaxed the 24 Å between them again, in a slab with about 7 Å or more of each.", "tests": "On 15 ordered grain boundaries in 11 conductors, 25 Å of each crystal in the slab changed the resistance by at most 0.5%. Relaxing a region about 10 Å thicker around each of those boundaries changed its resistance by at most 2%. As a second code, SIESTA with TBtrans repeated 200 of our smaller ordered boundaries in PBEsol, on the same structures and by the same formula. Of those, 95 had a guest, and 183 were drawn at random. It gave no result on 2 more. Our DFT code's whole resistance differed from SIESTA's by a median 1.3%, and by at most 20%.", "lab_check": "We found no usable measurement of the resistance of a boundary or fault in such a compound. On elemental metals' clean boundaries this method missed its lab check, as in earlier studies, since real polycrystals resisted up to several times as much.", "doubts": ["Some of these results are doubtful; see the notes after them."], "results": {"r²SCAN": {"specific_resistance_fOhm_m2": 6.48, "conductance_per_fOhm_m2": 0.1032, "perfect_crystal's_ballistic_conductance_per_fOhm_m2": 0.311, "percent_of_channels_reflected": 66.8, "program's_estimate_of_the_k_sum's_error_in_the_conductance_percent": 0.7}, "PBEsol": {"specific_resistance_fOhm_m2": 5.9, "conductance_per_fOhm_m2": 0.1117, "perfect_crystal's_ballistic_conductance_per_fOhm_m2": 0.328, "percent_of_channels_reflected": 65.9, "program's_estimate_of_the_k_sum's_error_in_the_conductance_percent": 0.7}, "LAK": {"specific_resistance_fOhm_m2": 8.03, "conductance_per_fOhm_m2": 0.08644, "perfect_crystal's_ballistic_conductance_per_fOhm_m2": 0.283, "percent_of_channels_reflected": 69.4, "program's_estimate_of_the_k_sum's_error_in_the_conductance_percent": 0.8}, "PBEsol+SOC": {"specific_resistance_fOhm_m2": 7.11, "conductance_per_fOhm_m2": 0.09649, "perfect_crystal's_ballistic_conductance_per_fOhm_m2": 0.307, "percent_of_channels_reflected": 68.6, "program's_estimate_of_the_k_sum's_error_in_the_conductance_percent": 0.9}}, "range_across_methods_as_percent_of_their_mean": 31.0, "resistivity_that_one_such_boundary_across_a_line_every_10_nm_would_add_uOhm_cm": {"r²SCAN": 64.8, "PBEsol": 59.0, "LAK": 80.3, "PBEsol+SOC": 71.1}, "copper_calculated_likewise": {"boundary": "Σ5 (210)[001] symmetric tilt boundary", "specific_resistance_fOhm_m2": {"r²SCAN": 0.142, "PBEsol": 0.14, "LAK": 0.146}, "this_boundary's_over_that": {"r²SCAN": 46, "PBEsol": 42, "LAK": 55}}, "the_boundary": {"about": "In r²SCAN, for the clean boundary in the periodic bicrystal. A bond joins unlike atoms within 3.24 Å. An atom is disturbed if its neighbours lie, as a root mean square, over a tenth of the shortest bond from their places in either grain. The grains are distorted even in their middles, so the bicrystal's two boundaries interact. ", "lattice_constants_A": [2.994, 2.994, 2.994], "energy_J_m2": 1.253, "excess_volume_A3_per_A2": 0.34, "repeat's_area_A2": 55.2, "the_boundary's_plane_is": "no mirror or glide plane", "disturbed_atoms_per_nm2": 32.6, "net_bonds_missing_per_nm2": 14.5, "shortest_distances_A": {"bicrystal": {"Al–Al": 2.63, "Al–Ir": 2.43, "Ir–Ir": 2.68}, "bulk": {"Al–Al": 2.99, "Al–Ir": 2.59, "Ir–Ir": 2.99}}}, "its_electrons": {"method": "r²SCAN", "percent_reflected_at_0.15_eV_below_the_Fermi_level_at_it_and_0.15_eV_above": [66, 67, 70], "least_and_most_Bader_charge_e": {"between_the_crystals": {"Al": [2.07, 2.33], "Ir": [-2.78, -2.02]}, "in_the_lower_crystal": {"Al": 2.33, "Ir": -2.33}}}, "structure": {"repeat_in_the_plane_A": [[5.1851, 0.0, 0.0], [1.7284, 10.6543, 0.0]], "lower_crystal": {"fills_the_heights_below_A": 0.238, "vectors_A": [[5.1851, 0.0, 0.0], [1.7284, 10.6543, 0.0], [0.0, -4.2056, 0.4856]], "atoms_A": [["Ir", 6.043, 7.627, 6.308], ["Al", 6.908, 7.908, 8.737]]}, "atoms_between_A": [["Al", 5.166, 4.827, 0.466], ["Ir", 2.57, 4.826, 0.497], ["Al", 5.171, 0.616, 0.952], ["Ir", 2.58, 0.616, 0.966], ["Al", 1.713, 7.07, 1.452], ["Ir", 4.306, 7.068, 1.456], ["Al", 1.704, 2.863, 1.927], ["Ir", 4.301, 2.865, 1.932], ["Al", 3.442, 9.305, 2.425], ["Ir", 6.038, 9.306, 2.42], ["Al", 3.432, 5.114, 2.913], ["Ir", 0.835, 5.112, 2.911], ["Al", 3.433, 0.892, 3.378], ["Ir", 0.844, 0.894, 3.372], ["Al", 5.167, 7.352, 3.901], ["Ir", 2.571, 7.351, 3.887], ["Al", 5.152, 3.145, 4.35], ["Ir", 2.562, 3.148, 4.337], ["Al", 1.717, 9.581, 4.877], ["Ir", 4.312, 9.582, 4.834], ["Al", 1.694, 5.404, 5.352], ["Ir", 4.281, 5.4, 5.338], ["Al", 1.69, 1.161, 5.786], ["Ir", 4.294, 1.166, 5.767], ["Ir", 6.014, 7.636, 6.332], ["Al", 3.437, 7.64, 6.367], ["Ir", 0.822, 3.438, 6.732], ["Al", 3.4, 3.424, 6.753], ["Ir", 2.597, 9.843, 7.265], ["Al", 5.17, 9.84, 7.335], ["Ir", 2.531, 5.71, 7.771], ["Al", 5.142, 5.716, 7.815], ["Ir", 2.546, 1.438, 8.122], ["Al", 5.114, 1.421, 8.151], ["Ir", 4.279, 7.909, 8.843], ["Al", 1.72, 7.916, 8.892], ["Ir", 4.245, 3.744, 9.082], ["Al", 1.655, 3.719, 9.141], ["Ir", 6.011, 10.107, 9.679], ["Al", 3.436, 10.092, 10.06], ["Ir", 6.001, 5.963, 10.288], ["Al", 3.415, 5.962, 10.327], ["Ir", 0.812, 1.72, 10.398], ["Al", 3.39, 1.642, 10.464], ["Ir", 2.562, 3.852, 11.449], ["Ir", 2.528, 8.146, 11.455], ["Al", 5.157, 3.86, 11.463], ["Al", 5.124, 8.263, 11.472], ["Al", 1.711, 1.571, 12.653], ["Ir", 4.273, 1.839, 12.718], ["Al", 1.662, 5.891, 12.821], ["Ir", 4.254, 5.842, 12.85], ["Al", 1.619, 10.013, 13.118], ["Ir", 4.236, 9.897, 13.447], ["Al", 5.172, 3.672, 14.074], ["Ir", 2.561, 3.618, 14.125], ["Al", 5.179, 7.768, 14.319], ["Ir", 2.563, 7.789, 14.379], ["Al", 3.374, 1.277, 14.935], ["Ir", 0.806, 1.33, 14.998], ["Al", 3.434, 5.606, 15.357], ["Ir", 6.019, 5.596, 15.413], ["Al", 3.425, 9.743, 15.82], ["Ir", 6.028, 9.743, 15.867], ["Al", 1.677, 3.307, 16.41], ["Ir", 4.281, 3.319, 16.458], ["Al", 1.718, 7.533, 16.8], ["Ir", 4.3, 7.525, 16.856], ["Ir", 2.566, 1.053, 17.377], ["Al", 5.148, 1.056, 17.35], ["Al", 5.16, 5.287, 17.813], ["Ir", 2.563, 5.29, 17.847], ["Al", 5.173, 9.475, 18.279], ["Ir", 2.575, 9.473, 18.311], ["Al", 3.43, 3.031, 18.816], ["Ir", 0.847, 3.031, 18.833], ["Al", 3.44, 7.241, 19.267], ["Ir", 6.032, 7.243, 19.282], ["Al", 1.71, 0.781, 19.771], ["Ir", 4.304, 0.781, 19.782], ["Al", 1.712, 4.999, 20.251], ["Ir", 4.305, 4.998, 20.261], ["Al", 1.716, 9.196, 20.729], ["Ir", 4.306, 9.198, 20.738], ["Al", 5.172, 2.749, 21.231], ["Ir", 2.581, 2.749, 21.236], ["Al", 5.174, 6.958, 21.703], ["Ir", 2.578, 6.957, 21.706], ["Al", 3.446, 0.502, 22.199], ["Ir", 0.855, 0.504, 22.196], ["Al", 3.446, 4.713, 22.684], ["Ir", 0.856, 4.712, 22.678], ["Al", 3.451, 8.916, 23.169], ["Ir", 6.044, 8.915, 23.16], ["Al", 1.725, 2.468, 23.663], ["Ir", 4.317, 2.466, 23.646], ["Al", 1.721, 6.673, 24.15], ["Ir", 4.312, 6.673, 24.118]], "upper_crystal": {"fills_the_heights_above_A": 24.377, "vectors_A": [[-5.1851, 0.0, 0.0], [-1.7284, -10.6543, 0.0], [0.0, 4.2056, 0.4856]], "atoms_A": [["Ir", 0.87, 3.027, 18.793], ["Al", 0.006, 2.746, 21.221]]}}, "notes_on_the_results": {"doubts": ["In PBEsol, LAK and PBEsol+SOC: a crystal's potential in the slab strays from its bulk's by over 0.15 eV somewhere, so the slab may be too short.", "In PBEsol+SOC: the program didn't reach its target for the k-points.", "In the transmission's longer slab r²SCAN leaves a force of 0.28 eV/Å on a relaxed atom."]}, "run_times": ["r²SCAN relaxation between two leads, in our DFT code (154 atoms): 21 s on one H200.", "r²SCAN transmission in our DFT code (222 atoms): 6,828 s on one H200.", "PBEsol transmission in our DFT code (222 atoms): 852 s on one H200.", "LAK transmission in our DFT code (222 atoms): 6,479 s on one H200.", "PBEsol+SOC transmission in our DFT code (222 atoms): 5,530 s on one H200."]}